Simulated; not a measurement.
{"reaction": "[Sb(OH)₃] + H₄SiO₄ ⇌ [Sb(H₃SiO₄)(OH)₂] + H₂O", "what": "Exchange of hydroxide, oxide or water for H₄SiO₄, to give Sb(III) with 1 × silicate, at a net charge of 0", "ligand": {"name": "silicate", "as_a_neutral_molecule": "H₄SiO₄", "SMILES_without_its_movable_protons,_and_with_its_donors_numbered": "[O-:1][Si]([O-:2])([O-:3])[O-:4]"}, "about": "An equilibrium in water at 25 °C and infinite dilution, of the sort that decides what wet etches, cleans and polishes dissolve and keep in solution. A complex here has one central atom, and is given in its lowest form found, with whatever number of bound waters that has. Ions and ligands are crossed to fill series, so many of these species would really precipitate, polymerise or react further, or form too slowly to be seen, and none of that is considered.", "series": ["Exchange of hydroxide, oxide or water for H₄SiO₄, to give M(III) with 1 × silicate, at a net charge of 0", "Exchange of hydroxide, oxide or water for L, with a charge of 0, to give Sb(III) with 1 × L, at a net charge of 0", "Exchange of hydroxide, oxide or water for H₄SiO₄, to give Sb(III) with n × silicate, at a net charge of 0", "Exchange of hydroxide, oxide or water for H₄SiO₄, to give Sb(III) with 1 × silicate, at a net charge of q"], "method": {"solvent": "There are two models of the water, both inside a continuum. The fuller one gives each solute 12 explicit outer waters, beyond any that are bound to its centre. The other has no outer waters. The continuum has no hydrogen bonds, and hydrates small or highly charged ions too weakly, so without outer waters a reaction that neutralises charge is often too favourable by many powers of ten.", "structures": "The learned potential OrbMol-v2, with a cheap continuum and corrections from DFT, searched the number of bound waters, the donors, the protons' places, the shape and the conformation. The lowest forms were then relaxed in B3LYP-D4 by PySCF, in C-PCM water with SMD's radii, with def2-SVP on H to F, def2-TZVP on heavier atoms (less the main groups' f functions), and diffuse functions on N, chalcogens and halogens. They were ranked by their free energy in ωB97M-V, the main method, less 8 kJ/mol for each bound water, which is our estimate of its gain from outer waters. The lowest was given outer waters, as were any close second and any likely form with one or two more bound waters, which may last only among outer ones. The lowest of those was then taken, by that method and the potential's vibrations, or by DFT's own where those were in doubt. It's used in every method. The model with no outer waters uses the form from which that cluster was begun, which needn't be its own lowest. Except under its clusters, a species is described below as it is with no outer waters.", "outer_waters": "The learned potential searched about 250 arrangements of the outer waters on that form, and B3LYP-D4 relaxed the whole of the likeliest cluster in which the solute keeps its protons and ligands. Its vibrations are from one-sided differences of DFT's forces, less the potential's estimate of their anharmonic error. A solute X has the chemical potential of X(H₂O)₁₂, less that of (H₂O)₁₂ at a twelfth of the liquid's concentration. One minimum so stands for the liquid's many arrangements. Bound waters may come off as it relaxes, which leaves more than 12 outer ones, and those further ones are subtracted at water's own chemical potential. The solute's conformation isn't searched again among the waters, so it may keep an inner hydrogen bond that they would really open. A free ligand, or an ion with only water's ligands, usually has the mean of two or three independent searches. Any CCSD(T) value with outer waters is ωB97M-V's, plus what CCSD(T) changes in the reaction without them, in which each proton is for this counted as H₃O⁺ less H₂O. There is none if a species has another form among the waters.", "free_energies": "All methods share the terms for nuclear motion: a rigid rotor with B3LYP-D4's unscaled harmonic vibrations, from differences of its forces, with Grimme's free-rotor entropy for modes under about 100 cm⁻¹. Small imaginary wavenumbers, which waters' nearly free turns often give, count as real. The terms include the spin's multiplicity and the symmetry number, which for a complex and its clusters is that of its donors on the nearest ideal polyhedron, halved if it's chiral and its ligand isn't. A linear complex has the whole molecule's, if that is larger. Other forms, conformers and orbital degeneracy aren't counted. Solutes are at 1 mol/L, and water is the pure liquid.", "energies": "Final energies are single points by PySCF, in the def2-TZVPD basis with density fitting, in SMD's continuum of water at 25 °C, with SMD18's radii for Br and I and at least 2 Å for each metal. Elements past Kr have def2's scalar-relativistic core potentials, and there is no other relativity, no spin–orbit coupling and no counterpoise correction. The second continuum is C-PCM, with 1.2 times the van der Waals radii (1.32 Å for H, and at least 2.4 Å for metals) and no surface tensions. The values in a vacuum are on the same structures. There most ions with two or more negative charges don't bind their last electrons, which only the basis holds in. CCSD(T) is a composite estimate of its basis limit in a vacuum, with ωB97M-V's solvation energy added: Hartree–Fock in quadruple zeta, MP2's correlation extrapolated from triple and quadruple zeta (both by PySCF), and Psi4's DLPNO-CCSD(T) less its local MP2 in triple zeta, with its normal cut-offs, but for a tight one on pairs and looser ones on triples. The bases are jun-cc-pV(n+d)Z for H, B to F and Al to Cl, cc-pwCVnZ for the d block, and aug-cc-pwCVnZ less its highest diffuse shell for the heavier p block, with core potentials from Cu on. The d block's outer cores and the heavier p block's d shells are correlated, and other cores are frozen. On 14 small reactions of ours, the local approximation was 0.014 eV (0.6% of their mean size) from canonical CCSD(T) on average, and at most 0.04 eV (3%), and bound every complex a little too weakly.", "water": "With outer waters, a water molecule's chemical potential is the step from (H₂O)₁₂ to (H₂O)₁₃, by the means of about 16 searches of each. Without them, it's that of one molecule in the continuum, at 55.34 mol/L.", "properties": "Charges, spins and Wiberg's bond orders are of ωB97M-V's orbitals in SMD, in intrinsic atomic orbitals that are built on the free atoms' Hartree–Fock orbitals. The frontier levels are that calculation's too, where the lowest empty one is often a diffuse state, and the dipole is about the centre of mass.", "tests": "Of 464 species that were searched again with twice the starts, 13 came out over 14 kJ/mol lower with outer waters, which is 2.5 powers of ten in a constant, and 13 as much higher. The largest fall was 25 kJ/mol. Of 925 searches of outer waters on ions that had several, 1 ended over 25 kJ/mol above their middle one, or the lower of two. Such a stray is left out, but wouldn't be noticed in a complex with a ligand, which nearly always has only one. In 189 reactions with no outer waters, ωB97M-V/def2-QZVPPD was 2.9 kJ/mol from the main method on average (4.2% of their free energies' mean size). In 189 reactions with no outer waters, ωB97M-V by Psi4 was 0.9 kJ/mol from the main method on average (1.3% of their free energies' mean size).", "runs": "The runs below include those on rival forms, whose warnings needn't apply to the forms that are used."}, "results": [{"model": "with 12 outer waters", "equation": "[Sb(OH)₃] + H₄SiO₄ ⇌ [Sb(H₃SiO₄)(OH)₂] + H₂O", "known_error": "We found too few measured constants of this sort to check it. As a rough guide, this is the check of our binding constants. Against 553 binding constants that were measured, or follow from measured constants, ωB97M-V's values with 12 outer waters were 2.5 powers of ten off on average (50% of their mean size), with a mean error of +1.8.", "scatter": "Independent searches of one solute's outer waters scatter by about 6 kJ/mol, which here is a standard deviation of about 1.4 in the value.", "log₁₀ K of exchange": {"ωB97M-V": 1.7, "PBE0-D3(BJ)": 0.9, "r²SCAN-D4": 0.0, "CCSD(T)": 1.4}, "agreement": "The 4 methods agree in sign, and span 1.7, or 100% of ωB97M-V's value. They share the structures and the model of the water, whose errors aren't in that spread."}, {"model": "with no outer waters", "equation": "[Sb(OH)₃] + H₄SiO₄ ⇌ [Sb(H₃SiO₄)(OH)₂] + H₂O", "known_error": "We found too few measured constants of this sort to check it. As a rough guide, this is the check of our binding constants. Against 553 binding constants that were measured, or follow from measured constants, ωB97M-V's values with no outer waters were 9.3 powers of ten off on average (185% of their mean size), with a mean error of +9.3.", "log₁₀ K of exchange": {"ωB97M-V": 0.4, "PBE0-D3(BJ)": 0.4, "r²SCAN-D4": 0.1, "LC-ωPBE-D3(BJ)": 0.5, "CCSD(T)": 0.1}, "agreement": "The 5 methods agree in sign, and span 0.4. They share the structures and the model of the water, whose errors aren't in that spread.", "in_another_continuum": {"ωB97M-V in C-PCM": 0.2}}], "free_energy's_parts_kJ_per_mol": {"ωB97M-V energy in a vacuum": -32.6, "ωB97M-V SMD solvation": 1.1, "B3LYP-D4 nuclear motion, with spin and symmetry": 29.3, "total with no outer waters": -2.2, "ωB97M-V change to the model with outer waters": -7.4, "total with 12 outer waters": -9.5}, "species": [{"species": "[Sb(OH)₃]", "spin": "singlet", "coordination_number": 3, "shape": "trigonal pyramidal", "bonds_to_the_centre": [{"donor": "OH", "B3LYP-D4_lengths_Å": [2.009, 2.013, 2.023], "ωB97M-V_bond_orders": [0.71, 0.71, 0.69]}], "ωB97M-V_charges_e": {"Sb": 1.64, "OH, on average": -0.55}, "most_positive_proton": {"on": "O", "ωB97M-V_charge_e": 0.399, "B3LYP-D4_bond_length_Å": 0.972}, "ωB97M-V_levels_eV": {"highest filled": -9.893, "lowest empty": 0.822}, "ωB97M-V_dipole_D": 8.41, "ωB97M-V_SMD_solvation_energy_kJ_per_mol": -112.7, "CCSD_T1_diagnostic": 0.017, "B3LYP-D4_zero_point_energy_kJ_per_mol": 98.9, "B3LYP-D4_symmetric_stretch_of_the_bonds_to_the_centre_cm⁻¹": 568, "symmetry_number": 3, "searched": {"relaxations by the learned potential": 264, "constitutions ranked by DFT": 8, "forms that DFT began to relax": 7}, "other_forms": [{"form": "[Sb(OH)₃(H₂O)]", "spin": "singlet", "shape": "seesaw", "donors": {"OH": 3, "H₂O": 1}, "free_energy_above_it_with_no_outer_waters_kJ_per_mol": {"ωB97M-V": 10.8, "PBE0-D3(BJ)": 11.5, "r²SCAN-D4": 9.5, "LC-ωPBE-D3(BJ)": 12.9}}], "forms_compared_with_outer_waters": {"about": "Each is from its own search, and as DFT left it. Their free energies are by ωB97M-V and the learned potential's vibrations, and are unsure by about 10 kJ/mol. ", "forms": [{"form": "[Sb(OH)₃]", "spin": "singlet", "shape": "trigonal pyramidal", "donors": {"OH": 3}, "free_energy_kJ_per_mol": 0}, {"form": "[Sb(OH)₃(H₂O)]", "spin": "singlet", "shape": "seesaw", "donors": {"OH": 3, "H₂O": 1}, "free_energy_kJ_per_mol": 4}]}, "its_clusters_with_outer_waters": [{"hydrogen_bonds_given_to_the_outer_waters": 3, "hydrogen_bonds_taken_from_them": 4, "ωB97M-V_charge_on_them_e": -0.1, "B3LYP-D4_bonds_to_the_centre_Å": {"OH": [2.003, 2.014, 2.031]}, "ωB97M-V_chemical_potential_less_that_with_no_outer_waters_kJ_per_mol": 12.0}, {"hydrogen_bonds_given_to_the_outer_waters": 3, "hydrogen_bonds_taken_from_them": 4, "ωB97M-V_charge_on_them_e": -0.09, "B3LYP-D4_bonds_to_the_centre_Å": {"OH": [2.003, 2.004, 2.029]}, "ωB97M-V_chemical_potential_less_that_with_no_outer_waters_kJ_per_mol": 17.4}]}, {"species": "H₄SiO₄", "spin": "singlet", "the_ligands'_movable_protons_are_on": {"O": 4}, "most_positive_proton": {"on": "O", "ωB97M-V_charge_e": 0.428, "B3LYP-D4_bond_length_Å": 0.969}, "ωB97M-V_most_negative_donor's_charge_e": -0.92, "ωB97M-V_levels_eV": {"highest filled": -11.719, "lowest empty": 0.585}, "ωB97M-V_dipole_D": 0.04, "ωB97M-V_SMD_solvation_energy_kJ_per_mol": -61.8, "CCSD_T1_diagnostic": 0.011, "B3LYP-D4_zero_point_energy_kJ_per_mol": 146.7, "symmetry_number": 2, "searched": {"relaxations by the learned potential": 176, "constitutions ranked by DFT": 1, "forms that DFT began to relax": 5}, "its_clusters_with_outer_waters": [{"hydrogen_bonds_given_to_the_outer_waters": 4, "hydrogen_bonds_taken_from_them": 5, "ωB97M-V_charge_on_them_e": 0.13, "ωB97M-V_chemical_potential_less_that_with_no_outer_waters_kJ_per_mol": 3.9}, {"hydrogen_bonds_given_to_the_outer_waters": 4, "hydrogen_bonds_taken_from_them": 5, "ωB97M-V_charge_on_them_e": 0.13, "ωB97M-V_chemical_potential_less_that_with_no_outer_waters_kJ_per_mol": 3.7}, {"hydrogen_bonds_given_to_the_outer_waters": 4, "hydrogen_bonds_taken_from_them": 5, "ωB97M-V_charge_on_them_e": 0.12, "ωB97M-V_chemical_potential_less_that_with_no_outer_waters_kJ_per_mol": 6.5}]}, {"species": "[Sb(H₃SiO₄)(OH)₂]", "spin": "singlet", "coordination_number": 3, "shape": "trigonal pyramidal", "bonds_to_the_centre": [{"donor": "O of H₃SiO₄", "B3LYP-D4_lengths_Å": [2.02], "ωB97M-V_bond_orders": [0.65]}, {"donor": "OH", "B3LYP-D4_lengths_Å": [2.021, 2.024], "ωB97M-V_bond_orders": [0.7, 0.7]}], "ωB97M-V_charges_e": {"Sb": 1.68, "H₃SiO₄": -0.69, "OH, on average": -0.49}, "the_ligands'_movable_protons_are_on": {"O": 3}, "most_positive_proton": {"on": "O", "ωB97M-V_charge_e": 0.425, "B3LYP-D4_bond_length_Å": 0.969}, "ωB97M-V_levels_eV": {"highest filled": -10.394, "lowest empty": 0.668}, "ωB97M-V_dipole_D": 11.89, "ωB97M-V_SMD_solvation_energy_kJ_per_mol": -142.5, "CCSD_T1_diagnostic": 0.0149, "B3LYP-D4_zero_point_energy_kJ_per_mol": 194.8, "symmetry_number": 1, "searched": {"relaxations by the learned potential": 660, "constitutions ranked by DFT": 36, "forms that DFT began to relax": 16}, "other_forms": [{"form": "[Sb(H₃SiO₄)(OH)₂(H₂O)]", "spin": "singlet", "shape": "seesaw", "donors": {"O of H₃SiO₄": 1, "H₂O": 1, "OH": 2}, "the_ligands'_movable_protons_are_on": {"O": 3}, "free_energy_above_it_with_no_outer_waters_kJ_per_mol": {"ωB97M-V": 9.9, "PBE0-D3(BJ)": 10.8, "r²SCAN-D4": 8.3, "LC-ωPBE-D3(BJ)": 12.3}}], "B3LYP-D4_harmonic_wavenumbers_cm⁻¹": "45 110 148 164 185 201 222 245 248 280 306 331 382 394 502 514 530 546 605 790 800 877 881 900 914 922 1010 1075 3492 3597 3771 3771 3813", "B3LYP-D4_atoms_Å": "Sb 0.000 0.000 0.000; O 1.344 -1.457 -0.389; Si 2.787 -1.283 -1.135; O 2.545 -0.812 -2.690; O 3.682 -0.197 -0.283; O 3.627 -2.676 -1.270; O 0.329 0.816 -1.819; O 1.464 1.227 0.669; H 1.795 -0.185 -2.759; H 4.077 -3.023 -0.485; H 3.115 0.458 0.185; H -0.467 0.778 -2.375; H 1.413 1.345 1.632", "forms_compared_with_outer_waters": {"about": "Each is from its own search, and as DFT left it. Their free energies are by ωB97M-V and B3LYP-D4's vibrations, since the learned potential's were in doubt here.", "forms": [{"form": "[Sb(H₃SiO₄)(OH)₂]", "spin": "singlet", "shape": "trigonal pyramidal", "donors": {"O of H₃SiO₄": 1, "OH": 2}, "the_ligands'_movable_protons_are_on": {"O": 3}, "free_energy_kJ_per_mol": 0}, {"form": "[Sb(H₃SiO₄)(OH)₂(H₂O)]", "spin": "singlet", "shape": "seesaw", "donors": {"O of H₃SiO₄": 1, "H₂O": 1, "OH": 2}, "the_ligands'_movable_protons_are_on": {"O": 3}, "free_energy_kJ_per_mol": 13}]}, "its_clusters_with_outer_waters": [{"hydrogen_bonds_given_to_the_outer_waters": 4, "hydrogen_bonds_taken_from_them": 5, "ωB97M-V_charge_on_them_e": 0.05, "B3LYP-D4_bonds_to_the_centre_Å": {"O of H₃SiO₄": [1.998], "OH": [2.021, 2.034]}, "ωB97M-V_chemical_potential_less_that_with_no_outer_waters_kJ_per_mol": 3.0}], "the_first_cluster's_B3LYP-D4_atoms_Å": "Sb 0.000 0.000 0.000; O 1.373 -0.729 -1.254; Si 2.935 -0.407 -1.610; O 3.037 0.347 -3.058; O 3.543 0.533 -0.396; O 3.831 -1.759 -1.758; O -0.053 1.781 -0.954; O 1.470 0.574 1.283; H 2.208 0.843 -3.327; H 4.006 -2.243 -0.905; H 2.890 0.668 0.342; H -0.644 2.388 -0.432; H 1.302 1.458 1.710; O 2.965 4.397 0.780; H 3.732 3.869 0.457; H 2.385 4.449 -0.018; O -1.313 3.460 0.816; H -1.244 4.339 0.379; H -0.517 3.406 1.391; O 4.918 2.884 -0.498; H 4.491 1.996 -0.436; H 5.828 2.773 -0.139; O 0.818 1.715 -3.634; H 0.406 1.785 -2.745; H 1.228 2.591 -3.802; O 1.285 4.266 -1.369; H 1.689 4.283 -2.270; H 0.948 3.352 -1.255; O 7.512 2.649 0.470; H 7.952 1.853 0.132; H 7.549 2.552 1.435; O 4.640 2.669 -3.262; H 4.826 2.852 -2.312; H 4.190 1.796 -3.242; O 4.168 -2.972 0.621; H 5.086 -2.919 0.927; H 3.645 -2.457 1.289; O 2.385 4.032 -3.856; H 3.278 3.619 -3.704; H 2.505 4.728 -4.519; O -0.813 5.824 -0.602; H -1.434 5.956 -1.334; H -0.047 5.337 -0.996; O 1.098 3.086 2.230; H 1.195 3.274 3.175; H 1.838 3.575 1.773; O 2.653 -1.599 2.445; H 2.237 -0.775 2.091; H 3.171 -1.313 3.212"}], "run_times": ["a search by a learned potential (OrbMol-v2, with a cheap continuum), with single points by B3LYP-D4 in C-PCM water in PySCF, 3 runs (3 to 10 atoms): 18 to 69 s each on 8 vCPUs (AMD EPYC).", "relaxation of the likeliest forms by B3LYP-D4 in C-PCM water, in PySCF, 4 runs (3 to 13 atoms): 17 to 179 s each on 4 vCPUs (AMD EPYC, Intel Xeon).", "a search by a learned potential (OrbMol-v2, with a cheap continuum), with single points and forces by B3LYP-D4 in C-PCM water in PySCF (13 atoms): 109 s on 8 vCPUs (AMD EPYC).", "vibrations by B3LYP-D4 in C-PCM water, in PySCF, 4 runs (3 to 10 atoms): 5 to 172 s each on 4 vCPUs (AMD EPYC).", "def2-TZVPD single points in PySCF, in four functionals in SMD water, and in ωB97M-V also in C-PCM and a vacuum, 16 runs (3 to 16 atoms): 11 to 427 s each on 4 vCPUs (AMD EPYC, Intel Xeon).", "a search for forms with more bound waters by a learned potential (OrbMol-v2, with a cheap continuum), with single points by B3LYP-D4 in C-PCM water in PySCF, 2 runs (13 to 19 atoms): 38 to 59 s each on 8 vCPUs (AMD EPYC).", "a search of outer waters by a learned potential (OrbMol-v2, with a cheap continuum), 10 runs (43 to 55 atoms): 504 to 1,178 s each on 32 vCPUs (AMD EPYC).", "relaxation with outer waters by B3LYP-D4 in C-PCM water, in PySCF, 10 runs (43 to 55 atoms): 337 to 1,240 s each on 16 vCPUs (AMD EPYC, Intel Xeon).", "def2-TZVPD single points in PySCF, in three functionals in SMD water, 9 runs (43 to 52 atoms): 534 to 1,302 s each on 16 vCPUs (AMD EPYC, Intel Xeon).", "vibrations with outer waters by B3LYP-D4 in C-PCM water, in PySCF, 12 runs (43 to 55 atoms): 1,294 to 2,640 s each on 32 vCPUs (AMD EPYC, Intel Xeon).", "a search by a learned potential (OrbMol-v2, with a cheap continuum), with single points by B3LYP-D4 in C-PCM water in PySCF (16 atoms): 144 s on 16 vCPUs (AMD EPYC).", "relaxation of the likeliest forms by B3LYP-D4 in C-PCM water, in PySCF, 3 runs (13 to 16 atoms): 183 to 391 s each on 8 vCPUs (AMD EPYC, Intel Xeon).", "a search by a learned potential (OrbMol-v2, with a cheap continuum), with single points and forces by B3LYP-D4 in C-PCM water in PySCF, 2 runs (19 atoms): 178 to 289 s each on 16 vCPUs (AMD EPYC).", "vibrations by B3LYP-D4 in C-PCM water, in PySCF, 2 runs (13 to 16 atoms): 151 to 258 s each on 16 vCPUs (AMD EPYC).", "def2-TZVPD single points in PySCF, in three functionals in SMD water (55 atoms): 811 s on 32 vCPUs (AMD EPYC)."]}